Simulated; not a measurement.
{"pair": "Ga–W", "atomic_numbers": [31, 74], "series": ["Short-range repulsion between Ga and another atom", "Short-range repulsion between W and another atom"], "about": "The energy of two neutral atoms as they're pushed together, over that of the separate atoms in the same method. It sets how an ion scatters and slows in plasma etching, sputtering and implantation. Each value is that of the lowest electronic state found with the nuclei at rest. A real collision can be too fast to stay in that state, and can eject electrons, and in a solid the neighbours change the last few eV.", "method": "All-electron calculations in PySCF, spin-unrestricted, with scalar relativity (spin-free X2C), Gaussian nuclei, density fitting and no spin–orbit coupling. The basis is Dyall's uncontracted all-electron triple-zeta one, to which we added even-tempered diffuse functions, and d and f functions in its gaps. It has no counterpoise correction. Of the functionals, r²SCAN is the main one, and only ωB97M-V has a term for dispersion.", "search": "At each distance r²SCAN searched the spins and the numbers of filled σ, π, δ and φ orbitals, in the like double-zeta basis, with real orbitals and the symmetry C2v. It moved one electron at a time, tried the neighbouring distances' configurations and orbitals, and tried opposite spins on the two atoms. The other methods ranked up to twelve of its configurations within 2 eV of its lowest, in that basis. Its own lowest few and each of theirs were then run in the triple-zeta basis, where each method gives its lowest. They all start from r²SCAN's orbitals, so they can miss a state that it puts higher or lacks, as where Hartree–Fock would part the two spins further, or slide into another of the same symmetry. No solution's stability was tested, so one may be a saddle point, and too high. For each free atom, up to eight within 2 eV were run in every method. A d-block atom was also run from every high-spin filling of its s and d orbitals, and of their hybrids. Under about 100 eV, Hartree–Fock then made a like search of its own for the pair, and gives the lower of its two results. MP2 and CCSD(T) weren't run on that search's states.", "correlated_methods": "CCSD(T) is unrestricted MP2 in the triple-zeta basis, plus the difference between CCSD(T) and MP2 in the double-zeta one, without its highest empty orbitals. For the pair it's the lowest over the configurations that are lowest in r²SCAN, ωB97M-V or MP2. A run with an amplitude over 0.6 has broken down, and isn't counted, for the pair or for an atom. CCSD(T) also needs the same Hartree–Fock determinant in both bases. So under 100 eV it isn't given where a jump in the difference between their MP2 correlation energies suggests otherwise, as at about 0.2% of points. MP2 and CCSD(T) correlate the outer 39 of the 105 electrons, and are given only at distances where a gap still lies between those and the rest. In MP2 tests of four heavy pairs that freeze shallow shells, that raised the repulsion by up to 4% at 20 to 110 eV, and by up to 16% at a few eV.", "formulas": "ZBL, Kr–C and Molière aren't calculations of this pair. They're the general screened Coulomb formulas that simulators of sputtering and implantation use, with the last two on Firsov's screening length, as in SDTrimSP's manual (Mutzke et al., report IPP 2019-02).", "numerical_checks": "A sample of 89 pairs was searched again, about twice as widely. Atoms with open d shells are the hardest to search, and there is one such atom in 39 of those pairs, and two in 14. Of the sample's 1845 distances, the second search was over 0.05 eV lower at 5 (at worst by 0.08 eV, for Mg–La at 2.2 Å, or 4% of its energy of 2.11 eV), and the first at 4 (at worst by 0.12 eV, for Br–Zr at 2 Å, or 7.1% of its energy of -1.67 eV). At 24 test geometries of 12 pairs, a much finer grid, exact integrals on the same density, and dropping fewer nearly dependent functions each moved r²SCAN's repulsion by at most 0.004 eV, and at most 0.7%.", "lab_check": "This sort of pair hasn't been checked against measurements, which we have only for pairs of noble gases. Pairs of noble gases missed our check against 26 curves of 14 pairs, which were fitted to the scattering of fast beams between 1954 and 1974, and mostly come from one review (Leonas, Sov. Phys. Usp. 15, 266 (1973)). At the middles of those curves, from 0.4 to 78 eV, r²SCAN's closest approach is off by a mean 5.4% (the mark was 5%, the signed mean is +3.7% and the worst 13%), CCSD(T)'s by 5.4% and the ZBL formula's by 9.7%. In its changes between pairs, of a mean 0.61 Å, r²SCAN is off by 21% (the mark was a third), with the right sign in 219 of the 222 over 0.1 Å.", "doubts": ["All the methods lack spin–orbit coupling, which is strong in W. In rough tests of six pairs with W, Pt, Pb or Bi (smeared r²SCAN without spin, in the double-zeta basis), it raised the repulsion by 8 to 48% at 2 to 5 eV, and moved it by up to 5% near 35 eV, and by at most 0.6% over 200 eV. So the last few eV are probably too low, and the free atom's spin needn't be the real one's.", "Some of these results are doubtful; see the notes after them."], "free_atoms_in_r²SCAN": {"Ga": {"spin": 1, "highest_filled_level_eV": -3.18}, "W": {"spin": 6, "highest_filled_level_eV": -4.3}}, "energies_eV": [{"distance_Å": 0.35, "r²SCAN": 7994.7, "LDA": 7977.5, "PBE0": 7989.8, "ωB97M-V": 7993.5, "Hartree–Fock": 7994.5, "ZBL": 8869.5, "Kr–C": 8106.7, "Molière": 9164.3}, {"distance_Å": 0.4, "r²SCAN": 5402.6, "LDA": 5389.4, "PBE0": 5399.4, "ωB97M-V": 5402.4, "Hartree–Fock": 5402.7, "ZBL": 6120.7, "Kr–C": 5551.3, "Molière": 6562.8}, {"distance_Å": 0.45, "r²SCAN": 3785.3, "LDA": 3774.6, "PBE0": 3783.2, "ωB97M-V": 3785.8, "Hartree–Fock": 3786.7, "ZBL": 4343.0, "Kr–C": 3903.3, "Molière": 4800.6}, {"distance_Å": 0.5, "r²SCAN": 2720.2, "LDA": 2711.3, "PBE0": 2718.9, "ωB97M-V": 2721.1, "Hartree–Fock": 2723.0, "ZBL": 3151.8, "Kr–C": 2805.5, "Molière": 3566.7}, {"distance_Å": 0.6, "r²SCAN": 1444.0, "LDA": 1437.2, "PBE0": 1443.7, "ωB97M-V": 1445.2, "Hartree–Fock": 1448.5, "ZBL": 1749.5, "Kr–C": 1527.2, "Molière": 2035.1}, {"distance_Å": 0.7, "r²SCAN": 786.4, "LDA": 781.6, "PBE0": 786.4, "ωB97M-V": 787.2, "Hartree–Fock": 789.4, "ZBL": 1023.6, "Kr–C": 876.7, "Molière": 1197.4}, {"distance_Å": 0.8, "r²SCAN": 453.2, "LDA": 449.3, "PBE0": 453.4, "ωB97M-V": 453.8, "Hartree–Fock": 456.4, "ZBL": 622.8, "Kr–C": 522.9, "Molière": 719.9}, {"distance_Å": 0.9, "r²SCAN": 273.7, "LDA": 270.3, "PBE0": 274.1, "ωB97M-V": 274.3, "Hartree–Fock": 277.9, "MP2": 271.7, "CCSD(T)": 273.0, "ZBL": 390.9, "Kr–C": 320.8, "Molière": 439.7}, {"distance_Å": 1.0, "r²SCAN": 170.0, "LDA": 166.8, "PBE0": 170.4, "ωB97M-V": 170.5, "Hartree–Fock": 174.9, "MP2": 168.3, "CCSD(T)": 169.7, "ZBL": 251.7, "Kr–C": 200.9, "Molière": 272.0}, {"distance_Å": 1.1, "r²SCAN": 107.3, "LDA": 104.4, "PBE0": 107.8, "ωB97M-V": 107.8, "Hartree–Fock": 112.2, "MP2": 105.9, "CCSD(T)": 107.3, "ZBL": 165.8, "Kr–C": 127.7, "Molière": 170.0}, {"distance_Å": 1.2, "r²SCAN": 68.11, "LDA": 65.72, "PBE0": 68.74, "ωB97M-V": 68.86, "Hartree–Fock": 73.05, "MP2": 67.35, "CCSD(T)": 68.42, "ZBL": 111.5, "Kr–C": 82.2, "Molière": 107.1}, {"distance_Å": 1.3, "r²SCAN": 43.51, "LDA": 41.37, "PBE0": 44.14, "ωB97M-V": 44.22, "Hartree–Fock": 48.35, "MP2": 42.98, "CCSD(T)": 43.88, "ZBL": 76.29, "Kr–C": 53.39, "Molière": 67.93}, {"distance_Å": 1.4, "r²SCAN": 27.85, "LDA": 25.92, "PBE0": 28.45, "ωB97M-V": 28.52, "Hartree–Fock": 32.56, "MP2": 27.44, "CCSD(T)": 28.21, "ZBL": 53.1, "Kr–C": 34.93, "Molière": 43.36}, {"distance_Å": 1.5, "r²SCAN": 17.74, "LDA": 15.97, "PBE0": 18.28, "ωB97M-V": 18.36, "Hartree–Fock": 22.3, "MP2": 17.28, "CCSD(T)": 18.05, "ZBL": 37.53, "Kr–C": 22.99, "Molière": 27.81}, {"distance_Å": 1.6, "r²SCAN": 11.16, "LDA": 9.513, "PBE0": 11.63, "ωB97M-V": 11.71, "Hartree–Fock": 15.08, "MP2": 11.12, "CCSD(T)": 11.42, "ZBL": 26.89, "Kr–C": 15.21, "Molière": 17.92}, {"distance_Å": 1.8, "r²SCAN": 3.852, "LDA": 2.613, "PBE0": 4.202, "ωB97M-V": 4.374, "Hartree–Fock": 6.762, "MP2": 3.958, "CCSD(T)": 4.113, "ZBL": 14.31, "Kr–C": 6.742, "Molière": 7.525}, {"distance_Å": 2.0, "r²SCAN": 0.353, "LDA": -0.659, "PBE0": 0.642, "ωB97M-V": 0.849, "Hartree–Fock": 2.848, "MP2": 0.478, "CCSD(T)": 0.591, "ZBL": 7.914, "Kr–C": 3.027, "Molière": 3.199}, {"distance_Å": 2.2, "r²SCAN": -1.005, "LDA": -2.104, "PBE0": -0.891, "ωB97M-V": -1.02, "Hartree–Fock": 0.956, "MP2": -1.42, "CCSD(T)": -1.251, "ZBL": 4.512, "Kr–C": 1.373, "Molière": 1.374}, {"distance_Å": 2.4, "r²SCAN": -1.713, "LDA": -2.784, "PBE0": -1.676, "ωB97M-V": -1.787, "Hartree–Fock": 0.096, "MP2": -2.072, "CCSD(T)": -2.012, "ZBL": 2.631, "Kr–C": 0.628, "Molière": 0.595}], "closest_approach": {"about": "The turning point of a head-on collision with that energy in the centre-of-mass frame, by interpolating each method's energies.", "values": [{"energy_eV": 1, "distance_Å": {"r²SCAN": 1.946, "LDA": 1.88, "PBE0": 1.97, "ωB97M-V": 1.988, "Hartree–Fock": 2.194, "MP2": 1.961, "CCSD(T)": 1.969, "ZBL": 2.775, "Kr–C": 2.281, "Molière": 2.276}, "formulas'_errors_in_%_of_r²SCAN's_distance": {"ZBL": 42.6, "Kr–C": 17.2, "Molière": 17.0}, "of_the_methods_but_Hartree–Fock": {"spread_in_%_of_r²SCAN's_distance": 5.6, "against_ZBL": "all stop the atoms closer together"}}, {"energy_eV": 3, "distance_Å": {"r²SCAN": 1.836, "LDA": 1.784, "PBE0": 1.852, "ωB97M-V": 1.863, "Hartree–Fock": 1.989, "MP2": 1.843, "CCSD(T)": 1.85, "ZBL": 2.351, "Kr–C": 2.002, "Molière": 2.015}, "formulas'_errors_in_%_of_r²SCAN's_distance": {"ZBL": 28.0, "Kr–C": 9.0, "Molière": 9.7}, "of_the_methods_but_Hartree–Fock": {"spread_in_%_of_r²SCAN's_distance": 4.3, "against_ZBL": "all stop the atoms closer together"}}, {"energy_eV": 10, "distance_Å": {"r²SCAN": 1.623, "LDA": 1.591, "PBE0": 1.632, "ωB97M-V": 1.634, "Hartree–Fock": 1.703, "MP2": 1.623, "CCSD(T)": 1.628, "ZBL": 1.92, "Kr–C": 1.703, "Molière": 1.734}, "formulas'_errors_in_%_of_r²SCAN's_distance": {"ZBL": 18.3, "Kr–C": 4.9, "Molière": 6.9}, "of_the_methods_but_Hartree–Fock": {"spread_in_%_of_r²SCAN's_distance": 2.7, "against_ZBL": "all stop the atoms closer together"}}, {"energy_eV": 30, "distance_Å": {"r²SCAN": 1.383, "LDA": 1.369, "PBE0": 1.388, "ωB97M-V": 1.388, "Hartree–Fock": 1.421, "MP2": 1.38, "CCSD(T)": 1.386, "ZBL": 1.567, "Kr–C": 1.436, "Molière": 1.483}, "formulas'_errors_in_%_of_r²SCAN's_distance": {"ZBL": 13.3, "Kr–C": 3.8, "Molière": 7.2}, "of_the_methods_but_Hartree–Fock": {"spread_in_%_of_r²SCAN's_distance": 1.4, "against_ZBL": "all stop the atoms closer together"}}, {"energy_eV": 100, "distance_Å": {"r²SCAN": 1.115, "LDA": 1.109, "PBE0": 1.117, "ωB97M-V": 1.117, "Hartree–Fock": 1.127, "MP2": 1.113, "CCSD(T)": 1.116, "ZBL": 1.228, "Kr–C": 1.155, "Molière": 1.215}, "formulas'_errors_in_%_of_r²SCAN's_distance": {"ZBL": 10.1, "Kr–C": 3.6, "Molière": 8.9}, "of_the_methods_but_Hartree–Fock": {"spread_in_%_of_r²SCAN's_distance": 0.7, "against_ZBL": "all stop the atoms closer together"}}, {"energy_eV": 300, "distance_Å": {"r²SCAN": 0.881, "LDA": 0.879, "PBE0": 0.882, "ωB97M-V": 0.882, "Hartree–Fock": 0.884, "ZBL": 0.959, "Kr–C": 0.914, "Molière": 0.979}, "formulas'_errors_in_%_of_r²SCAN's_distance": {"ZBL": 8.9, "Kr–C": 3.7, "Molière": 11.1}, "of_the_methods_but_Hartree–Fock": {"spread_in_%_of_r²SCAN's_distance": 0.3, "against_ZBL": "all stop the atoms closer together"}}, {"energy_eV": 1000, "distance_Å": {"r²SCAN": 0.66, "LDA": 0.659, "PBE0": 0.66, "ωB97M-V": 0.66, "Hartree–Fock": 0.66, "ZBL": 0.705, "Kr–C": 0.676, "Molière": 0.735}, "formulas'_errors_in_%_of_r²SCAN's_distance": {"ZBL": 6.8, "Kr–C": 2.4, "Molière": 11.4}, "of_the_methods_but_Hartree–Fock": {"spread_in_%_of_r²SCAN's_distance": 0.2, "against_ZBL": "all stop the atoms closer together"}}, {"energy_eV": 3000, "distance_Å": {"r²SCAN": 0.485, "LDA": 0.4846, "PBE0": 0.485, "ωB97M-V": 0.4851, "Hartree–Fock": 0.4852, "ZBL": 0.508, "Kr–C": 0.4896, "Molière": 0.53}, "formulas'_errors_in_%_of_r²SCAN's_distance": {"ZBL": 4.7, "Kr–C": 0.9, "Molière": 9.3}, "of_the_methods_but_Hartree–Fock": {"spread_in_%_of_r²SCAN's_distance": 0.1, "against_ZBL": "all stop the atoms closer together"}}]}, "momentum_transfer_cross_section": {"about": "The classical scattering integral of 1 − cos θ over the impact area, at that energy in the centre-of-mass frame, by our own quadrature. A calculated curve counts only where it's positive, so the pair's attraction is left out. The nuclear stopping is the energy that the moving atom loses to one at rest, integrated over the impact area, and so is that area times half its loss in a head-on collision. It's for the elements' mean masses, and leaves out electronic stopping.", "values": [{"energy_eV": 100, "area_Å²": {"r²SCAN": 4.49, "LDA": 4.43, "PBE0": 4.5, "ωB97M-V": 4.5, "Hartree–Fock": 4.6, "MP2": 4.46, "CCSD(T)": 4.49, "ZBL": 5.47, "Kr–C": 4.78, "Molière": 5.22}, "formulas'_errors_in_%_of_r²SCAN's_area": {"ZBL": 22.0, "Kr–C": 6.6, "Molière": 16.4}, "nuclear_stopping": {"Ga on W": {"energy_in_the_laboratory_eV": 138, "eV_Å²": {"r²SCAN": 247.0, "ZBL": 301.0}}, "W on Ga": {"energy_in_the_laboratory_eV": 364, "eV_Å²": {"r²SCAN": 651.0, "ZBL": 794.0}}}}, {"energy_eV": 300, "area_Å²": {"r²SCAN": 2.87, "LDA": 2.86, "PBE0": 2.88, "ωB97M-V": 2.88, "Hartree–Fock": 2.9, "ZBL": 3.41, "Kr–C": 3.08, "Molière": 3.48}, "formulas'_errors_in_%_of_r²SCAN's_area": {"ZBL": 18.7, "Kr–C": 7.2, "Molière": 21.3}, "nuclear_stopping": {"Ga on W": {"energy_in_the_laboratory_eV": 414, "eV_Å²": {"r²SCAN": 474.0, "ZBL": 563.0}}, "W on Ga": {"energy_in_the_laboratory_eV": 1091, "eV_Å²": {"r²SCAN": 1250.0, "ZBL": 1480.0}}}}, {"energy_eV": 1000, "area_Å²": {"r²SCAN": 1.64, "LDA": 1.63, "PBE0": 1.64, "ωB97M-V": 1.64, "Hartree–Fock": 1.64, "ZBL": 1.9, "Kr–C": 1.74, "Molière": 2.05}, "formulas'_errors_in_%_of_r²SCAN's_area": {"ZBL": 16.0, "Kr–C": 6.5, "Molière": 25.0}, "nuclear_stopping": {"Ga on W": {"energy_in_the_laboratory_eV": 1379, "eV_Å²": {"r²SCAN": 901.0, "ZBL": 1040.0}}, "W on Ga": {"energy_in_the_laboratory_eV": 3637, "eV_Å²": {"r²SCAN": 2370.0, "ZBL": 2750.0}}}}, {"energy_eV": 3000, "area_Å²": {"r²SCAN": 0.924, "LDA": 0.923, "PBE0": 0.924, "ωB97M-V": 0.925, "Hartree–Fock": 0.924, "ZBL": 1.03, "Kr–C": 0.951, "Molière": 1.13}, "formulas'_errors_in_%_of_r²SCAN's_area": {"ZBL": 11.1, "Kr–C": 2.9, "Molière": 22.0}, "nuclear_stopping": {"Ga on W": {"energy_in_the_laboratory_eV": 4138, "eV_Å²": {"r²SCAN": 1530.0, "ZBL": 1690.0}}, "W on Ga": {"energy_in_the_laboratory_eV": 10910, "eV_Å²": {"r²SCAN": 4020.0, "ZBL": 4470.0}}}}]}, "electronic_states": {"about": "In r²SCAN. The screening is the energy as a share of the bare nuclei's repulsion. The spin is the excess of electrons with one spin over those with the other, or 2S. Where S² is well over S(S + 1), the determinant mixes several spin states, and its spin needn't be the true ground state's. Other methods' spins are given where their lowest configuration's differs. A dipole is positive if the second atom's end is. The next configuration's energy is over the lowest's, and is given only where one that was run lies within 1 eV. It has to differ in its numbers of σ, π, δ or φ electrons, or of doubly filled orbitals.", "values": [{"distance_Å": 0.35, "screening": 0.0847, "electrons": "37 σ, 44 π, 20 δ, 4 φ", "spin": 1, "S²": 0.76, "highest_filled_level_eV": -5.69, "dipole_D": -0.86, "starts_tried": 5}, {"distance_Å": 0.4, "screening": 0.0654, "electrons": "37 σ, 44 π, 20 δ, 4 φ", "spin": 1, "S²": 0.76, "highest_filled_level_eV": -5.16, "dipole_D": 0.56, "starts_tried": 5}, {"distance_Å": 0.45, "screening": 0.0516, "electrons": "37 σ, 44 π, 20 δ, 4 φ", "spin": 1, "S²": 0.76, "highest_filled_level_eV": -5.1, "dipole_D": 1.66, "starts_tried": 6}, {"distance_Å": 0.5, "screening": 0.0412, "electrons": "37 σ, 44 π, 20 δ, 4 φ", "spin": 1, "S²": 0.76, "highest_filled_level_eV": -5.2, "dipole_D": 2.91, "starts_tried": 6}, {"distance_Å": 0.6, "screening": 0.0262, "electrons": "38 σ, 43 π, 20 δ, 4 φ", "spin": 1, "S²": 0.76, "highest_filled_level_eV": -4.72, "dipole_D": 5.63, "next_configuration_eV": 0.46, "starts_tried": 14}, {"distance_Å": 0.7, "screening": 0.0167, "electrons": "38 σ, 43 π, 20 δ, 4 φ", "spin": 1, "S²": 0.76, "highest_filled_level_eV": -4.59, "dipole_D": 4.35, "starts_tried": 15}, {"distance_Å": 0.8, "screening": 0.011, "electrons": "38 σ, 43 π, 20 δ, 4 φ", "spin": 1, "S²": 0.76, "highest_filled_level_eV": -4.64, "dipole_D": 4.12, "next_configuration_eV": 0.17, "starts_tried": 20}, {"distance_Å": 0.9, "screening": 0.00746, "electrons": "38 σ, 44 π, 19 δ, 4 φ", "spin": 1, "S²": 0.76, "highest_filled_level_eV": -4.93, "dipole_D": 4.76, "next_configuration_eV": 0.53, "starts_tried": 14}, {"distance_Å": 1.0, "screening": 0.00515, "electrons": "38 σ, 44 π, 19 δ, 4 φ", "spin": 1, "S²": 0.76, "highest_filled_level_eV": -4.61, "dipole_D": 4.46, "next_configuration_eV": 0.65, "starts_tried": 15}, {"distance_Å": 1.1, "screening": 0.00357, "electrons": "39 σ, 44 π, 18 δ, 4 φ", "spin": 3, "S²": 3.78, "highest_filled_level_eV": -4.84, "dipole_D": 2.62, "spin_in_other_methods": {"LDA": 1, "PBE0": 1, "ωB97M-V": 1, "MP2": 1, "CCSD(T)": 1}, "next_configuration_eV": 0.01, "starts_tried": 19}, {"distance_Å": 1.2, "screening": 0.00247, "electrons": "39 σ, 44 π, 18 δ, 4 φ", "spin": 3, "S²": 3.78, "highest_filled_level_eV": -4.86, "dipole_D": 2.66, "next_configuration_eV": 0.65, "starts_tried": 16}, {"distance_Å": 1.3, "screening": 0.00171, "electrons": "39 σ, 44 π, 18 δ, 4 φ", "spin": 3, "S²": 3.78, "highest_filled_level_eV": -4.91, "dipole_D": 2.62, "starts_tried": 16}, {"distance_Å": 1.4, "screening": 0.00118, "electrons": "39 σ, 44 π, 18 δ, 4 φ", "spin": 3, "S²": 3.78, "highest_filled_level_eV": -4.99, "dipole_D": 2.43, "starts_tried": 16}, {"distance_Å": 1.5, "screening": 0.000806, "electrons": "39 σ, 44 π, 18 δ, 4 φ", "spin": 3, "S²": 3.78, "highest_filled_level_eV": -4.64, "dipole_D": 2.15, "starts_tried": 15}, {"distance_Å": 1.6, "screening": 0.00054, "electrons": "39 σ, 44 π, 18 δ, 4 φ", "spin": 3, "S²": 3.79, "highest_filled_level_eV": -4.36, "dipole_D": 1.82, "spin_in_other_methods": {"Hartree–Fock": 5}, "next_configuration_eV": 0.61, "starts_tried": 15}, {"distance_Å": 1.8, "screening": 0.00021, "electrons": "40 σ, 43 π, 18 δ, 4 φ", "spin": 5, "S²": 8.81, "highest_filled_level_eV": -4.55, "dipole_D": 1.08, "spin_in_other_methods": {"LDA": 3}, "next_configuration_eV": 0.14, "starts_tried": 21}, {"distance_Å": 2.0, "screening": 2.14e-05, "electrons": "40 σ, 43 π, 18 δ, 4 φ", "spin": 5, "S²": 8.87, "highest_filled_level_eV": -4.09, "dipole_D": 1.28, "next_configuration_eV": 0.46, "starts_tried": 16}, {"distance_Å": 2.2, "screening": -6.69e-05, "electrons": "40 σ, 43 π, 18 δ, 4 φ", "spin": 5, "S²": 9.0, "highest_filled_level_eV": -3.76, "dipole_D": 1.35, "spin_in_other_methods": {"Hartree–Fock": 7}, "next_configuration_eV": 0.03, "starts_tried": 20}, {"distance_Å": 2.4, "screening": -0.000124, "electrons": "41 σ, 42 π, 18 δ, 4 φ", "spin": 5, "S²": 8.77, "highest_filled_level_eV": -4.17, "dipole_D": 0.77, "spin_in_other_methods": {"Hartree–Fock": 7}, "next_configuration_eV": 0.35, "starts_tried": 20}]}, "convergence_with_the_basis": [{"distance_Å": 0.5, "r²SCAN_eV": {"double_zeta": 2754.0, "triple_zeta": 2720.2, "quadruple_zeta": 2714.3}, "triple_over_quadruple_in_%": 0.2}, {"distance_Å": 0.9, "r²SCAN_eV": {"double_zeta": 277.6, "triple_zeta": 273.7, "quadruple_zeta": 272.3}, "triple_over_quadruple_in_%": 0.5}, {"distance_Å": 1.4, "r²SCAN_eV": {"double_zeta": 28.04, "triple_zeta": 27.85, "quadruple_zeta": 27.57}, "triple_over_quadruple_in_%": 1.0}, {"distance_Å": 1.8, "r²SCAN_eV": {"double_zeta": 3.9, "triple_zeta": 3.852, "quadruple_zeta": 3.817}, "triple_over_quadruple_in_%": 0.9}], "against_VASP": {"about": "How close VASP's PAW files can come. These are other runs than those above: r²SCAN without spin and with Fermi smearing of 0.3 eV, for the pair and its atoms, so that both codes treat spin and occupations alike. The values are free energies. VASP had its PBE-made files, a cubic box of 11 Å and the stated cutoff. Its error is against PySCF with all electrons, and includes those of its frozen cores, its overlapping spheres, its cutoff and its box, and that of PySCF's basis. The box's reached 3.5% in tests with Cs, at 3 eV. VASP's error is given as a percentage only where the all-electron repulsion is over 3 eV. A null is a run that didn't converge or finish, as VASP's may not where its spheres overlap far.", "values": [{"distance_Å": 1.0, "all_electrons_eV": 167.6, "VASP_eV": {"Ga and W at 400 eV": 55.63, "Ga_d and W_sv at 400 eV": 168.2, "Ga_sv_GW and W_sv_GW at 900 eV": 197.3}, "error_in_%": {"Ga and W at 400 eV": -66.8, "Ga_d and W_sv at 400 eV": 0.4, "Ga_sv_GW and W_sv_GW at 900 eV": 17.8}}, {"distance_Å": 1.1, "all_electrons_eV": 104.9, "VASP_eV": {"Ga and W at 400 eV": 41.61, "Ga_d and W_sv at 400 eV": 104.2, "Ga_sv_GW and W_sv_GW at 900 eV": 116.8}, "error_in_%": {"Ga and W at 400 eV": -60.3, "Ga_d and W_sv at 400 eV": -0.7, "Ga_sv_GW and W_sv_GW at 900 eV": 11.3}}, {"distance_Å": 1.2, "all_electrons_eV": 66.22, "VASP_eV": {"Ga and W at 400 eV": 30.82, "Ga_d and W_sv at 400 eV": 65.19, "Ga_sv_GW and W_sv_GW at 900 eV": 70.21}, "error_in_%": {"Ga and W at 400 eV": -53.5, "Ga_d and W_sv at 400 eV": -1.5, "Ga_sv_GW and W_sv_GW at 900 eV": 6.0}}, {"distance_Å": 1.3, "all_electrons_eV": 41.97, "VASP_eV": {"Ga and W at 400 eV": 22.23, "Ga_d and W_sv at 400 eV": 41.3, "Ga_sv_GW and W_sv_GW at 900 eV": 43.06}, "error_in_%": {"Ga and W at 400 eV": -47.0, "Ga_d and W_sv at 400 eV": -1.6, "Ga_sv_GW and W_sv_GW at 900 eV": 2.6}}, {"distance_Å": 1.4, "all_electrons_eV": 26.48, "VASP_eV": {"Ga and W at 400 eV": 15.52, "Ga_d and W_sv at 400 eV": 26.35, "Ga_sv_GW and W_sv_GW at 900 eV": 26.72}, "error_in_%": {"Ga and W at 400 eV": -41.4, "Ga_d and W_sv at 400 eV": -0.5, "Ga_sv_GW and W_sv_GW at 900 eV": 0.9}}, {"distance_Å": 1.5, "all_electrons_eV": 16.36, "VASP_eV": {"Ga and W at 400 eV": 10.4, "Ga_d and W_sv at 400 eV": 16.67, "Ga_sv_GW and W_sv_GW at 900 eV": 16.44}, "error_in_%": {"Ga and W at 400 eV": -36.5, "Ga_d and W_sv at 400 eV": 1.9, "Ga_sv_GW and W_sv_GW at 900 eV": 0.5}}, {"distance_Å": 1.6, "all_electrons_eV": 9.641, "VASP_eV": {"Ga and W at 400 eV": 6.489, "Ga_d and W_sv at 400 eV": 10.15, "Ga_sv_GW and W_sv_GW at 900 eV": 9.705}, "error_in_%": {"Ga and W at 400 eV": -32.7, "Ga_d and W_sv at 400 eV": 5.3, "Ga_sv_GW and W_sv_GW at 900 eV": 0.7}}, {"distance_Å": 1.8, "all_electrons_eV": 2.191, "VASP_eV": {"Ga and W at 400 eV": 1.346, "Ga_d and W_sv at 400 eV": 2.562, "Ga_sv_GW and W_sv_GW at 900 eV": 2.215}}, {"distance_Å": 2.0, "all_electrons_eV": -0.997, "VASP_eV": {"Ga and W at 400 eV": -1.249, "Ga_d and W_sv at 400 eV": -0.888, "Ga_sv_GW and W_sv_GW at 900 eV": -0.992}}, {"distance_Å": 2.2, "all_electrons_eV": -2.219, "VASP_eV": {"Ga and W at 400 eV": -2.301, "Ga_d and W_sv at 400 eV": -2.185, "Ga_sv_GW and W_sv_GW at 900 eV": -2.215}}, {"distance_Å": 2.4, "all_electrons_eV": -2.551, "VASP_eV": {"Ga and W at 400 eV": -2.577, "Ga_d and W_sv at 400 eV": -2.528, "Ga_sv_GW and W_sv_GW at 900 eV": -2.542}}]}, "notes_on_the_results": {"doubts": ["At 1.6 Å a coupled-cluster amplitude is over 0.25, so one determinant describes the pair poorly, and MP2 and CCSD(T) are less sure there."]}, "run_times": ["a free atom's levels in PySCF, in r²SCAN and then Hartree–Fock, to choose its frozen core, 2 runs (1 atoms): 3 to 18 s each on 16 vCPUs (AMD EPYC).", "all-electron runs of a free atom in PySCF: a search of its configurations in r²SCAN, and then LDA, PBE0, ωB97M-V, Hartree–Fock, MP2 and CCSD(T), 2 runs (1 atoms): 23 to 366 s each on 16 vCPUs (AMD EPYC, Intel Xeon).", "all-electron runs of the pair at each distance in PySCF: a search of its configurations in r²SCAN, and then LDA, PBE0, ωB97M-V, Hartree–Fock, MP2 and CCSD(T) (2 atoms): 11,528 s on 32 vCPUs (Intel Xeon).", "a search of the pair's configurations, in all-electron Hartree–Fock in PySCF (2 atoms): 3,123 s on 32 vCPUs (AMD EPYC).", "all-electron runs of a free atom in PySCF, from each high-spin filling of its s and d orbitals: r²SCAN, LDA, PBE0, ωB97M-V, Hartree–Fock, MP2 and CCSD(T) (1 atoms): 236 s on 16 vCPUs (Intel Xeon).", "all-electron r²SCAN single points without spin in PySCF, of the pair and its atoms (2 atoms): 271 s on 16 vCPUs (AMD EPYC)."]}